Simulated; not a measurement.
{"property": "adsorption energy", "adsorbate": "C2H4", "adsorbate_name": "ethylene", "adsorbate_formula": "C2H4", "surface": "bare TiN(100)", "series": ["Adsorption of the C2 hydrocarbons on bare TiN(100), changing the order of the C–C bond", "Adsorption of C2H4 on the metals, nitrides and oxides that meet in selective deposition, changing the surface"], "definition": "The energy of the slab with one adsorbate, less those of the relaxed clean slab and the free adsorbate, so that a negative one means binding. It has no zero-point, thermal or spin–orbit term.", "method": "Plane-wave PAW DFT, with a dipole correction and Gaussian smearing of 0.2 eV, extrapolated to none. r²SCAN+rVV10 relaxed the slabs at a cutoff of 570 eV with a shifted 2×2 mesh, and their energies are single points with a Γ-centred 3×3 mesh. rev-vdW-DF2, vdW-DF2 and RPBE each relaxed the lowest structure and its references again, with no search of its own (so a looser form may be lower in it) and with the slab scaled to its own lattice, at 510 eV (570 for vdW-DF2). The free adsorbate is in a box, at Γ with 0.01 eV of smearing. The DFT code's cutoffs are the middle of a smooth edge, and its single points have its search for lower electronic states. The slab's runs have no spin.", "slab": "The slab was cut from the bulk crystal, with 4 atomic layers. The lowest 2 are held at the bulk's places. Its cell has 52 Ti and 52 N, and one adsorbate on one side, which is 0.86 per nm².", "search": "The learned potential PET-MAD with D3 and another learned potential proposed poses from 208 starts and 48 further moves. DFT took a few steps in 10 trials, and went on to relax 3. The search was for the whole molecule, and didn't look for its reactions, whose products may lie much lower. Starts were put in contact, so a barrier may lie between the gas and a structure here.", "known_errors": "Against 5 measured energies of small molecules on RuO₂, IrO₂ and TiN, r²SCAN+rVV10 failed our check. It missed them by 0.47 eV on average (41% of their mean), mostly binding too strongly. The other methods' errors in the energies were 31% in rev-vdW-DF2, 17% in vdW-DF2 and 36% in RPBE. Against the RPA on its own structures, on Cu, Ru, Mo and TiN, r²SCAN+rVV10 bound molecules more strongly by 0.42 eV on average (44%, in 38 cases), and atoms and radicals by 0.45 eV (12%, in 17). rev-vdW-DF2 did so by 21% and 13%. In 70 random cases, two searches that were at least as thorough as this one differed by over 0.05 eV in five (by up to 1.2 eV, or about 50%), and in a sixth only one of them found a minimum with the molecule whole. So a lower structure is missed in a few per cent or more. In 25 cases, 1.3 to 2 times the area moved the energy by 0.02 eV on average (1%), and 0.19 at most. On ten metallic faces two more held layers moved CO's and O's energies by 0.06 eV on average (2%), and by 0.13 at most. ", "adsorption_energy_eV": {"r²SCAN+rVV10": -0.54, "rev-vdW-DF2": -0.44, "vdW-DF2": -0.33, "RPBE": -0.02}, "agreement": "The 4 functionals agree on the sign. They span 0.52 eV, or 96% of r²SCAN+rVV10's value.", "in_r²SCAN+rVV10": {"geometry": {"about": "A bond here is a distance within 0.4 Å of the sum of two covalent radii, or 0.3 Å with H.", "binding": "2 of its C are each bonded to 1 Ti of the surface.", "bonds_to_the_surface": {"adsorbate C (which had bonds to 1 C and 2 H) to surface Ti (which had 5 N among its neighbours)": {"ang": [2.7, 2.7], "bond_index_ICOBI": [0.12, 0.12]}}, "height_of_its_lowest_C_over_the_outermost_N_and_Ti_ang": 2.63, "its_most_changed_bonds_free_and_adsorbed_ang": {"C–C": [[1.325, 1.34]], "C–H": [[1.084, 1.083], [1.084, 1.083], [1.083, 1.083], [1.083, 1.083]]}, "largest_move_in_the_slab_but_for_H_ang": {"Ti": 0.09}, "shortest_distance_to_its_periodic_images_ang": 8.15}, "parts_of_the_energy_eV": {"straining_the_slab": 0.09, "straining_the_adsorbate": 0.02, "joining_the_two_in_those_shapes": -0.65}, "rVV10's_term_within_the_whole_eV": -0.23, "bader_charges_e": {"net_on_the_adsorbate's_atoms": -0.08, "at_its_closest_bonds_before_and_after": {"adsorbate C (which had bonds to 1 C and 2 H)": [-0.03, -0.09], "surface Ti (which had 5 N among its neighbours)": [1.84, 1.84]}}, "dipole_of_the_free_adsorbate_debye": 0.0, "work_function_clean_and_covered_eV": [2.78, 2.67], "d_band_centre_of_the_clean_site_from_the_fermi_level_eV": {"Ti": 0.83}, "vibrations": {"about": "Harmonic and unscaled. The slab is fixed but for atoms bonded to the adsorbate (unless 6.5 or more times as heavy as their partner), so some modes are partly the slab's. The zero-point change is with all of it fixed. The adsorbed list has only modes with over 12% of their kinetic energy on the adsorbate. Modes against the surface are rough, and those under 100 cm⁻¹ aren't listed.", "free_per_cm": [3224, 3194, 3133, 3119, 1683, 1470, 1380, 1245, 1078, 973, 967, 831], "adsorbed_per_cm": [3225, 3199, 3129, 3122, 1613, 1440, 1335, 1222, 1017, 937, 920, 803, 383, 274, 230, 146], "change_of_zero_point_energy_on_adsorption_eV": 0.04}, "structure": {"about": "In Å, from the slab's nearest atom, with z along the outward normal.", "cell_ang": [[10.77, 0.0, 0.0], [0.0, 10.77, 0.0], [0.0, 0.0, 27.0]], "adsorbate": ["C 0.66 0.10 2.62", "C -0.66 -0.12 2.62", "H 1.37 -0.72 2.65", "H 1.07 1.10 2.66", "H -1.37 0.70 2.66", "H -1.07 -1.12 2.65"], "nearest_atoms_of_the_slab": ["Ti 0.00 0.00 0.00", "N 2.10 0.42 0.04", "N -2.10 -0.42 0.04", "N 0.42 -2.08 0.06", "N -0.41 2.08 0.06", "Ti 2.49 -1.66 -0.10", "Ti -2.49 1.66 -0.10", "Ti -1.66 -2.49 -0.10", "Ti 1.66 2.49 -0.10", "N -3.73 -2.90 0.06"]}}, "as_the_other_functionals_relaxed_it": {"rev-vdW-DF2": {"lattice_longer_by_percent": 0.1, "bond_from_its_C_to_Ti_ang": 2.74}, "vdW-DF2": {"lattice_longer_by_percent": 2.5, "binding": "Its C is near enough to the surface's Ti for a long or partial bond.", "distance_from_its_C_to_Ti_ang": 3.04}, "RPBE": {"lattice_longer_by_percent": 1.2, "binding": "No atom of it is within bonding distance of the surface, and it has no ordinary hydrogen bond.", "distance_from_its_C_to_Ti_ang": 4.79}}, "orbital_levels_from_the_vacuum_eV": {"about": "An empty level within 1.2 eV of the vacuum is left out.", "r²SCAN+rVV10": {"free_adsorbate": {"highest_filled": -6.95}}}, "runs_below": "They are those on the slab with its adsorbate, and any that ran out of memory. The references' had like inputs, and are left out with their warnings. The first steps were stopped after six on purpose, which the DFT code can call a failure.", "run_times": ["relaxations with a learned potential, and not DFT (110 atoms): 18 s on one shared H100.", "search for poses with the learned potential PET-MAD-S 1.6.0 and D3 (110 atoms): 1,054 s on 16 vCPUs (AMD EPYC).", "r²SCAN+rVV10 first steps from several poses in the DFT code, 3 runs (110 atoms): 704 to 1,315 s each on 8 vCPUs (AMD EPYC).", "r²SCAN+rVV10 relaxation, 3 runs (110 atoms): 232 to 1,308 s each on 8 vCPUs (AMD EPYC).", "r²SCAN+rVV10 forces at displaced structures, for vibrations, in the DFT code (110 atoms): 4,200 s on 8 vCPUs (AMD EPYC).", "run in the DFT code that needed more memory, 2 runs: 362 to 1,073 s each on 8 vCPUs (AMD EPYC, Intel Xeon).", "r²SCAN+rVV10 single point (110 atoms): 636 s on 16 vCPUs (AMD EPYC).", "rev-vdW-DF2 relaxation (110 atoms): 283 s on 8 vCPUs (AMD EPYC).", "rev-vdW-DF2 single point (110 atoms): 83 s on 16 vCPUs (AMD EPYC).", "vdW-DF2 relaxation (110 atoms): 592 s on 8 vCPUs (AMD EPYC).", "vdW-DF2 single point (110 atoms): 135 s on 16 vCPUs (AMD EPYC).", "RPBE relaxation (110 atoms): 838 s on 8 vCPUs (AMD EPYC).", "RPBE single point (110 atoms): 85 s on 16 vCPUs (AMD EPYC)."]}